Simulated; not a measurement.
{"subject": "A step of wet etching: the Si–N bond of Si(NH₂)F₂–NHSiH₃, attacked in water by F⁻ with NH₄⁺, with 3 further water molecules", "context": "The cluster is a free molecule that stands for one site of silicon nitride, with no lattice to hold it. The etchant is met in ammonium fluoride. Clusters and etchants are crossed systematically, so this needn't be a workable etch, and one step's rate isn't a film's etch rate.", "cluster_smiles": "N[Si:1](F)(F)[NH:2][SiH3]", "etchant_smiles": "[F-:3].[NH4+]", "numbered_atoms": "1 is the centre, 2 leaves it, and 3 or an atom like it attacks. Protons on N, O, S and halogens are free to move, so the names are of the starting forms.", "total_charge": 0, "method": {"search": "A learned potential (OrbMol-v2), with a correction for the solvent that we fitted to DFT, searched at random for the complexes, intermediates and saddles, with protons passing directly or by way of the other molecules. It kept only paths on which the named etchant breaks the named bond, though a water may bind the centre too, and which leave the cluster's other bonds whole. So an attack by another of the molecules, on another bond or on a capping group may be faster. Most of that search ran on a quicker network that we taught to copy the potential, which then refined the lowest. All structures are closed shells, so no path by way of radicals, or of the solid's own electrons and holes, was searched.", "structures_and_vibrations": "B3LYP-D4 in PySCF, in a C-PCM continuum of water with SMD's radii (but at least 2 Å for metals), then converged the lowest candidates, followed each saddle downhill to both its ends by relaxations in short steps, and gave the vibrations, by differences of its forces. Its basis is def2-SVP on H to F, and def2-TZVP on heavier atoms without the main groups' f functions, with diffuse functions on N, chalcogens and halogens. Every structure, vibration and energy here is from DFT or beyond. ", "energies": "Final energies are single points by PySCF, in the def2-TZVPD basis with density fitting, in SMD's continuum of water at 25 °C, with SMD18's radii for Br and I and at least 2 Å for each metal. Elements past Kr have def2's scalar-relativistic core potentials, and there is no other relativity, no spin–orbit coupling and no counterpoise correction. The second continuum is C-PCM, with 1.2 times the van der Waals radii (1.32 Å for H, and at least 2.4 Å for metals) and no surface tensions. The values in a vacuum are on the same structures. There most ions with two or more negative charges don't bind their last electrons, which only the basis holds in. CCSD(T) is a composite estimate of its basis limit in a vacuum, with ωB97M-V's solvation energy added: Hartree–Fock in quadruple zeta, MP2's correlation extrapolated from triple and quadruple zeta (both by PySCF), and Psi4's DLPNO-CCSD(T) less its local MP2 in triple zeta, with its normal cut-offs, but for a tight one on pairs and looser ones on triples. The bases are jun-cc-pV(n+d)Z for H, B to F and Al to Cl, cc-pwCVnZ for the d block, and aug-cc-pwCVnZ less its highest diffuse shell for the heavier p block, with core potentials from Cu on. The d block's outer cores and the heavier p block's d shells are correlated, and other cores are frozen. On 14 small reactions of ours, the local approximation was 0.014 eV (0.6% of their mean size) from canonical CCSD(T) on average, and at most 0.04 eV (3%), and bound every complex a little too weakly.", "charges_and_bond_orders": "Charges, Wiberg's bond orders (both in intrinsic atomic orbitals) and frontier levels are ωB97M-V's in SMD. Atoms are numbered by their lines in that point's own structure, and angles are in degrees.", "free_energies": "A free energy adds to each method's energy the zero-point and thermal terms of a rigid rotor and harmonic oscillator, with Grimme's free-rotor entropy for soft modes, at 1 mol/L. Each state is the lowest arrangement that was found for it, with no symmetry number or entropy of conformers, so values are for one bond. Changes of conformer and of hydrogen bonds, the moves of protons away from an intermediate's centre or within the reactants' and products' complexes, and a metal's uptake of water are all taken to be fast.", "barriers_and_rates": "The barrier is the largest rise in free energy along the path, from the separate reactants, their complex, or any intermediate that is reached before that rise's top. B3LYP-D4, with estimated thermal terms, judges which minima off the path are so reached. But where such a minimum seemed deep enough to raise the barrier, and its way in lay within about 30 kJ/mol of that top, ωB97M-V at 25 °C settles it for all methods. Every method's barrier is along the path that is lowest by ωB97M-V, which needn't be its own lowest. Rates are Eyring's, with no tunnelling or recrossing. The continuum is that of pure water at 25 °C at every temperature, which is a rough stand-in for a hot or concentrated bath, and its own entropy is counted in the energy. Bringing molecules together costs a gas's entropy here, so a barrier from the separate reactants probably grows too fast with temperature, by roughly 15 kJ/mol in 100 K, and these rates give no reliable activation energy."}, "known_errors": "These calculations missed their check against measurements, in every method. On 31 measured rates of molecules in water, ωB97M-V's barriers are 13 kJ/mol (17%) off on average, which is over a hundredfold in rate. It orders 49 of 53 clearly different pairs of molecules' rates rightly, but its differences are about as far off as the measured ones are large. Against 19 etch rates of Si, Ge and their compounds, each taken as one site's barrier, it's 27 kJ/mol (30%) off, and orders only 16 of 21 clear pairs rightly, so it doesn't predict selectivities. Its 22 activation energies are 30 kJ/mol (51%) too low on average. No molecule tested an oxidation, fluoride's attack on Si, or any bond of Si or Ge but Si–O, and nothing tested HfO₂, ZrO₂, a low-k film or any III–V compound but AlN. For Si–N bonds, ωB97M-V's barriers are 38 kJ/mol (40%) too low on average against six etch rates of silicon nitride, and they wrongly make it faster than silica in dilute HF. In our own tests, three new searches in place of the one, with an earlier and less thorough way of following them up, moved 102 barriers by 4 kJ/mol (6%) on average, 13 of them by over 10, and by at most 26. Converging and vibrating the structures again in a triple-zeta basis on every atom moved 21 smaller cases' barriers by 1.2 kJ/mol (1.4%) on average, and by at most 4. The forces leave out the grid's response. Adding it, on a finer grid, moved 34 structures' free energies by 0.3 kJ/mol on average (0.4% of a typical barrier), and by at most 3.", "separate_reactants": {"about": "The zero of every level is the cluster alone at 1 mol/L, and the etchant together with its waters at 1 mol/L, each in the continuum. That leaves out the coming together of F⁻ and NH₄⁺ from a dilute bath, whose free energy is −6 kJ/mol by ωB97M-V at 1 mol/L, from three waters round each. The etchant's waters are arranged as in a further search, for forms with fewer hydrogen bonds, whose softer vibrations lower the free energy. ", "cluster": {"centre": "Si2", "centre's_charge": 1.97, "centre's_neighbours": [{"atoms": "Si2–N5", "group": "NH(Si), which leaves", "length_ang": 1.686, "bond_order": 0.83, "charge": -1.21, "hydrogen_bonds_accepted": 0}, {"atoms": "Si2–N1", "group": "NH₂", "length_ang": 1.676, "bond_order": 0.87, "charge": -1.06, "hydrogen_bonds_accepted": 0, "angle_from_the_leaving_atom": 112}, {"atoms": "Si2–F3", "group": "F", "length_ang": 1.616, "bond_order": 0.62, "charge": -0.59, "hydrogen_bonds_accepted": 0, "angle_from_the_leaving_atom": 107}, {"atoms": "Si2–F4", "group": "F", "length_ang": 1.615, "bond_order": 0.62, "charge": -0.59, "hydrogen_bonds_accepted": 0, "angle_from_the_leaving_atom": 114}], "highest_filled_eV": -10.246, "lowest_empty_eV": 0.798}, "etchant_with_its_waters": {"molecules": "F⁻ + NH₄⁺ + 3 H₂O", "highest_filled_eV": -11.274, "imaginary_modes_counted_as_real_per_cm": ["50i", "33i", "23i", "15i"]}}, "mechanism": "associative: the centre takes a new group, and the bond breaks afterwards", "lowest_path_found": [{"point": "the reactants' complex", "molecules": "Si₂H₆N₂F₂ + F⁻ + NH₄⁺ + 3 H₂O", "free_energy_at_25_C_kJ_per_mol": {"ωB97M-V": 36.2, "PBE0-D3(BJ)": 29.8, "r²SCAN-D4": 29.3, "LC-ωPBE-D3(BJ)": 38.8, "ωB97M-V in C-PCM": 36.3}, "energy_without_thermal_terms_by_ωB97M-V_kJ_per_mol": -42.5, "centre": "Si2", "centre's_charge": 1.95, "centre's_neighbours": [{"atoms": "Si2–N5", "group": "NH(Si), which leaves", "length_ang": 1.678, "bond_order": 0.85, "charge": -1.22, "hydrogen_bonds_accepted": 0}, {"atoms": "Si2–N1", "group": "NH₂", "length_ang": 1.692, "bond_order": 0.84, "charge": -1.04, "hydrogen_bonds_accepted": 1, "angle_from_the_leaving_atom": 113}, {"atoms": "Si2–F3", "group": "F", "length_ang": 1.619, "bond_order": 0.61, "charge": -0.58, "hydrogen_bonds_accepted": 0, "angle_from_the_leaving_atom": 114}, {"atoms": "Si2–F4", "group": "F", "length_ang": 1.615, "bond_order": 0.62, "charge": -0.58, "hydrogen_bonds_accepted": 0, "angle_from_the_leaving_atom": 108}]}, {"point": "saddle 1", "what": "Between the two ends of its descents, Si2–F7 forms.", "unstable_mode_per_cm": "15i", "that_mode_mostly_changes": ["Si2–F7"], "free_energy_at_25_C_kJ_per_mol": {"ωB97M-V": 39.9, "PBE0-D3(BJ)": 39.5, "r²SCAN-D4": 35.6, "LC-ωPBE-D3(BJ)": 42.9, "ωB97M-V in C-PCM": 43.1}, "energy_without_thermal_terms_by_ωB97M-V_kJ_per_mol": -29.7, "centre": "Si2", "centre's_charge": 1.95, "centre's_neighbours": [{"atoms": "Si2–N5", "group": "NH(Si), which leaves", "length_ang": 1.69, "bond_order": 0.81, "charge": -1.2, "hydrogen_bonds_accepted": 0}, {"atoms": "Si2–N1", "group": "NH₂", "length_ang": 1.705, "bond_order": 0.8, "charge": -1.03, "hydrogen_bonds_accepted": 1, "angle_from_the_leaving_atom": 119}, {"atoms": "Si2–F3", "group": "F", "length_ang": 1.611, "bond_order": 0.63, "charge": -0.58, "hydrogen_bonds_accepted": 0, "angle_from_the_leaving_atom": 110}, {"atoms": "Si2–F4", "group": "F", "length_ang": 1.62, "bond_order": 0.61, "charge": -0.59, "hydrogen_bonds_accepted": 0, "angle_from_the_leaving_atom": 106}, {"atoms": "Si2–F7", "group": "F", "length_ang": 2.754, "bond_order": 0.07, "charge": -0.67, "hydrogen_bonds_accepted": 3, "angle_from_the_leaving_atom": 77}]}, {"point": "intermediate 1", "what": "an adduct", "molecules": "Si₂H₆N₂F₃⁻ + NH₄⁺ + 3 H₂O", "free_energy_at_25_C_kJ_per_mol": {"ωB97M-V": 2.6, "PBE0-D3(BJ)": 5.3, "r²SCAN-D4": -2.0, "LC-ωPBE-D3(BJ)": 10.6, "ωB97M-V in C-PCM": -2.4}, "energy_without_thermal_terms_by_ωB97M-V_kJ_per_mol": -83.6, "centre": "Si2", "centre's_charge": 1.9, "centre's_neighbours": [{"atoms": "Si2–N5", "group": "NH(Si), which leaves", "length_ang": 1.724, "bond_order": 0.77, "charge": -1.19, "hydrogen_bonds_accepted": 0}, {"atoms": "Si2–N1", "group": "NH₂", "length_ang": 1.742, "bond_order": 0.74, "charge": -1.01, "hydrogen_bonds_accepted": 1, "angle_from_the_leaving_atom": 128}, {"atoms": "Si2–F3", "group": "F", "length_ang": 1.654, "bond_order": 0.57, "charge": -0.61, "hydrogen_bonds_accepted": 0, "angle_from_the_leaving_atom": 118}, {"atoms": "Si2–F4", "group": "F", "length_ang": 1.759, "bond_order": 0.43, "charge": -0.62, "hydrogen_bonds_accepted": 1, "angle_from_the_leaving_atom": 90}, {"atoms": "Si2–F7", "group": "F", "length_ang": 1.728, "bond_order": 0.47, "charge": -0.63, "hydrogen_bonds_accepted": 1, "angle_from_the_leaving_atom": 92}]}, {"point": "saddle 2", "what": "Between the two ends of its descents, H19 moves from N8 to N1.", "unstable_mode_per_cm": "975i", "that_mode_mostly_changes": ["N8–H19", "N1–H19"], "free_energy_at_25_C_kJ_per_mol": {"ωB97M-V": 15.7, "PBE0-D3(BJ)": 12.2, "r²SCAN-D4": 5.4, "LC-ωPBE-D3(BJ)": 20.8, "ωB97M-V in C-PCM": 13.0}, "energy_without_thermal_terms_by_ωB97M-V_kJ_per_mol": -55.6, "centre": "Si2", "centre's_charge": 1.94, "centre's_neighbours": [{"atoms": "Si2–N5", "group": "NH(Si), which leaves", "length_ang": 1.713, "bond_order": 0.81, "charge": -1.19, "hydrogen_bonds_accepted": 0}, {"atoms": "Si2–N1", "group": "NH₃", "length_ang": 1.803, "bond_order": 0.61, "charge": -0.88, "hydrogen_bonds_accepted": 0, "angle_from_the_leaving_atom": 125}, {"atoms": "Si2–F3", "group": "F", "length_ang": 1.708, "bond_order": 0.49, "charge": -0.64, "hydrogen_bonds_accepted": 0, "angle_from_the_leaving_atom": 92}, {"atoms": "Si2–F4", "group": "F", "length_ang": 1.72, "bond_order": 0.48, "charge": -0.63, "hydrogen_bonds_accepted": 1, "angle_from_the_leaving_atom": 93}, {"atoms": "Si2–F7", "group": "F", "length_ang": 1.657, "bond_order": 0.57, "charge": -0.58, "hydrogen_bonds_accepted": 1, "angle_from_the_leaving_atom": 121}], "other_changing_bonds": [{"atoms": "N1–H19", "length_ang": 1.253, "bond_order": 0.48}, {"atoms": "N8–H19", "length_ang": 1.362, "bond_order": 0.39}]}, {"point": "intermediate 2", "what": "an adduct", "molecules": "Si₂H₇N₂F₃ + NH₃ + 3 H₂O", "free_energy_at_25_C_kJ_per_mol": {"ωB97M-V": -3.7, "PBE0-D3(BJ)": -2.5, "r²SCAN-D4": -6.6, "LC-ωPBE-D3(BJ)": 2.6, "ωB97M-V in C-PCM": -6.3}, "energy_without_thermal_terms_by_ωB97M-V_kJ_per_mol": -85.7, "centre": "Si2", "centre's_charge": 1.96, "centre's_neighbours": [{"atoms": "Si2–N5", "group": "NH(Si), which leaves", "length_ang": 1.707, "bond_order": 0.8, "charge": -1.19, "hydrogen_bonds_accepted": 0}, {"atoms": "Si2–N1", "group": "NH₃", "length_ang": 1.938, "bond_order": 0.46, "charge": -0.78, "hydrogen_bonds_accepted": 0, "angle_from_the_leaving_atom": 92}, {"atoms": "Si2–F3", "group": "F", "length_ang": 1.648, "bond_order": 0.57, "charge": -0.59, "hydrogen_bonds_accepted": 1, "angle_from_the_leaving_atom": 123}, {"atoms": "Si2–F4", "group": "F", "length_ang": 1.638, "bond_order": 0.59, "charge": -0.6, "hydrogen_bonds_accepted": 0, "angle_from_the_leaving_atom": 124}, {"atoms": "Si2–F7", "group": "F", "length_ang": 1.686, "bond_order": 0.53, "charge": -0.62, "hydrogen_bonds_accepted": 0, "angle_from_the_leaving_atom": 92}]}, {"point": "saddle 3", "what": "Between the two ends of its descents, Si2–O11 forms and H26 moves from O11 to N8.", "unstable_mode_per_cm": "64i", "that_mode_mostly_changes": ["Si2–O11"], "free_energy_at_25_C_kJ_per_mol": {"ωB97M-V": 23.9, "PBE0-D3(BJ)": 30.4, "r²SCAN-D4": 21.8, "LC-ωPBE-D3(BJ)": 33.7, "ωB97M-V in C-PCM": 15.2}, "energy_without_thermal_terms_by_ωB97M-V_kJ_per_mol": -59.2, "centre": "Si2", "centre's_charge": 1.93, "centre's_neighbours": [{"atoms": "Si2–N5", "group": "NH(Si), which leaves", "length_ang": 1.729, "bond_order": 0.77, "charge": -1.18, "hydrogen_bonds_accepted": 0}, {"atoms": "Si2–N1", "group": "NH₃", "length_ang": 1.897, "bond_order": 0.51, "charge": -0.76, "hydrogen_bonds_accepted": 0, "angle_from_the_leaving_atom": 152}, {"atoms": "Si2–F3", "group": "F", "length_ang": 1.692, "bond_order": 0.5, "charge": -0.63, "hydrogen_bonds_accepted": 0, "angle_from_the_leaving_atom": 91}, {"atoms": "Si2–F4", "group": "F", "length_ang": 1.647, "bond_order": 0.57, "charge": -0.61, "hydrogen_bonds_accepted": 0, "angle_from_the_leaving_atom": 111}, {"atoms": "Si2–F7", "group": "F", "length_ang": 1.686, "bond_order": 0.52, "charge": -0.64, "hydrogen_bonds_accepted": 0, "angle_from_the_leaving_atom": 93}, {"atoms": "Si2–O11", "group": "OH₂", "length_ang": 2.72, "bond_order": 0.09, "charge": -0.75, "hydrogen_bonds_accepted": 1, "angle_from_the_leaving_atom": 80}], "other_imaginary_modes_counted_as_real_per_cm": ["36i"]}, {"point": "intermediate 3", "what": "an adduct", "molecules": "Si₂H₈N₂OF₃⁻ + NH₄⁺ + 2 H₂O", "free_energy_at_25_C_kJ_per_mol": {"ωB97M-V": -18.2, "PBE0-D3(BJ)": -12.1, "r²SCAN-D4": -24.0, "LC-ωPBE-D3(BJ)": -12.4, "ωB97M-V in C-PCM": -23.0}, "energy_without_thermal_terms_by_ωB97M-V_kJ_per_mol": -111.9, "centre": "Si2", "centre's_charge": 1.88, "centre's_neighbours": [{"atoms": "Si2–N5", "group": "NH(Si), which leaves", "length_ang": 1.822, "bond_order": 0.61, "charge": -1.15, "hydrogen_bonds_accepted": 1}, {"atoms": "Si2–N1", "group": "NH₃", "length_ang": 1.987, "bond_order": 0.42, "charge": -0.75, "hydrogen_bonds_accepted": 0, "angle_from_the_leaving_atom": 175}, {"atoms": "Si2–F3", "group": "F", "length_ang": 1.736, "bond_order": 0.46, "charge": -0.63, "hydrogen_bonds_accepted": 1, "angle_from_the_leaving_atom": 94}, {"atoms": "Si2–F4", "group": "F", "length_ang": 1.722, "bond_order": 0.48, "charge": -0.64, "hydrogen_bonds_accepted": 0, "angle_from_the_leaving_atom": 91}, {"atoms": "Si2–F7", "group": "F", "length_ang": 1.719, "bond_order": 0.49, "charge": -0.66, "hydrogen_bonds_accepted": 0, "angle_from_the_leaving_atom": 95}, {"atoms": "Si2–O11", "group": "OH", "length_ang": 1.753, "bond_order": 0.56, "charge": -0.9, "hydrogen_bonds_accepted": 1, "angle_from_the_leaving_atom": 95}]}, {"point": "saddle 4", "what": "Between the two ends of its descents, H18 moves from N8 to N5.", "unstable_mode_per_cm": "1112i", "that_mode_mostly_changes": ["N5–H18", "N8–H18"], "free_energy_at_25_C_kJ_per_mol": {"ωB97M-V": -15.4, "PBE0-D3(BJ)": -14.2, "r²SCAN-D4": -27.7, "LC-ωPBE-D3(BJ)": -13.3, "ωB97M-V in C-PCM": -17.8}, "energy_without_thermal_terms_by_ωB97M-V_kJ_per_mol": -97.9, "centre": "Si2", "centre's_charge": 1.9, "centre's_neighbours": [{"atoms": "Si2–N5", "group": "NH(Si), which leaves", "length_ang": 1.871, "bond_order": 0.54, "charge": -1.05, "hydrogen_bonds_accepted": 1}, {"atoms": "Si2–N1", "group": "NH₃", "length_ang": 1.964, "bond_order": 0.44, "charge": -0.75, "hydrogen_bonds_accepted": 0, "angle_from_the_leaving_atom": 175}, {"atoms": "Si2–F3", "group": "F", "length_ang": 1.72, "bond_order": 0.47, "charge": -0.62, "hydrogen_bonds_accepted": 1, "angle_from_the_leaving_atom": 93}, {"atoms": "Si2–F4", "group": "F", "length_ang": 1.716, "bond_order": 0.49, "charge": -0.64, "hydrogen_bonds_accepted": 0, "angle_from_the_leaving_atom": 90}, {"atoms": "Si2–F7", "group": "F", "length_ang": 1.708, "bond_order": 0.5, "charge": -0.65, "hydrogen_bonds_accepted": 0, "angle_from_the_leaving_atom": 93}, {"atoms": "Si2–O11", "group": "OH", "length_ang": 1.743, "bond_order": 0.58, "charge": -0.91, "hydrogen_bonds_accepted": 1, "angle_from_the_leaving_atom": 94}], "other_changing_bonds": [{"atoms": "N5–H18", "length_ang": 1.312, "bond_order": 0.42}, {"atoms": "N8–H18", "length_ang": 1.297, "bond_order": 0.44}]}, {"point": "intermediate 4", "what": "an adduct", "molecules": "Si₂H₉N₂OF₃ + NH₃ + 2 H₂O", "free_energy_at_25_C_kJ_per_mol": {"ωB97M-V": -38.1, "PBE0-D3(BJ)": -30.8, "r²SCAN-D4": -41.7, "LC-ωPBE-D3(BJ)": -32.7, "ωB97M-V in C-PCM": -46.7}, "energy_without_thermal_terms_by_ωB97M-V_kJ_per_mol": -125.1, "centre": "Si2", "centre's_charge": 1.91, "centre's_neighbours": [{"atoms": "Si2–N5", "group": "NH₂(Si), which leaves", "length_ang": 1.949, "bond_order": 0.45, "charge": -0.93, "hydrogen_bonds_accepted": 0}, {"atoms": "Si2–N1", "group": "NH₃", "length_ang": 1.942, "bond_order": 0.45, "charge": -0.76, "hydrogen_bonds_accepted": 0, "angle_from_the_leaving_atom": 176}, {"atoms": "Si2–F3", "group": "F", "length_ang": 1.695, "bond_order": 0.5, "charge": -0.65, "hydrogen_bonds_accepted": 0, "angle_from_the_leaving_atom": 90}, {"atoms": "Si2–F4", "group": "F", "length_ang": 1.713, "bond_order": 0.5, "charge": -0.65, "hydrogen_bonds_accepted": 0, "angle_from_the_leaving_atom": 88}, {"atoms": "Si2–F7", "group": "F", "length_ang": 1.71, "bond_order": 0.49, "charge": -0.64, "hydrogen_bonds_accepted": 0, "angle_from_the_leaving_atom": 90}, {"atoms": "Si2–O11", "group": "OH", "length_ang": 1.711, "bond_order": 0.61, "charge": -0.93, "hydrogen_bonds_accepted": 1, "angle_from_the_leaving_atom": 93}], "imaginary_modes_counted_as_real_per_cm": ["34i"]}, {"point": "saddle 5", "what": "Between the two ends of its descents, Si2–N5 breaks.", "unstable_mode_per_cm": "74i", "that_mode_mostly_changes": ["Si2–N5"], "free_energy_at_25_C_kJ_per_mol": {"ωB97M-V": -9.9, "PBE0-D3(BJ)": -2.8, "r²SCAN-D4": -15.4, "LC-ωPBE-D3(BJ)": 0.6, "ωB97M-V in C-PCM": -17.3}, "energy_without_thermal_terms_by_ωB97M-V_kJ_per_mol": -92.1, "centre": "Si2", "centre's_charge": 1.98, "centre's_neighbours": [{"atoms": "Si2–N5", "group": "NH₂(Si), which leaves", "length_ang": 2.972, "bond_order": 0.07, "charge": -1.01, "hydrogen_bonds_accepted": 0}, {"atoms": "Si2–N1", "group": "NH₃", "length_ang": 1.932, "bond_order": 0.46, "charge": -0.78, "hydrogen_bonds_accepted": 0, "angle_from_the_leaving_atom": 91}, {"atoms": "Si2–F3", "group": "F", "length_ang": 1.641, "bond_order": 0.58, "charge": -0.61, "hydrogen_bonds_accepted": 0, "angle_from_the_leaving_atom": 176}, {"atoms": "Si2–F4", "group": "F", "length_ang": 1.651, "bond_order": 0.57, "charge": -0.6, "hydrogen_bonds_accepted": 0, "angle_from_the_leaving_atom": 73}, {"atoms": "Si2–F7", "group": "F", "length_ang": 1.675, "bond_order": 0.55, "charge": -0.63, "hydrogen_bonds_accepted": 0, "angle_from_the_leaving_atom": 83}, {"atoms": "Si2–O11", "group": "OH", "length_ang": 1.654, "bond_order": 0.73, "charge": -0.92, "hydrogen_bonds_accepted": 1, "angle_from_the_leaving_atom": 74}]}, {"point": "the products' complex", "molecules": "SiH₅NO₂F₃⁻ + SiH₅N + NH₄⁺ + H₂O", "free_energy_at_25_C_kJ_per_mol": {"ωB97M-V": -50.1, "PBE0-D3(BJ)": -41.4, "r²SCAN-D4": -56.8, "LC-ωPBE-D3(BJ)": -43.9, "ωB97M-V in C-PCM": -54.2}, "energy_without_thermal_terms_by_ωB97M-V_kJ_per_mol": -145.2, "centre": "Si2", "centre's_charge": 1.92, "centre's_neighbours": [{"atoms": "Si2–N5", "group": "NH₂(Si), which leaves", "length_ang": 3.922, "bond_order": 0, "charge": -1.02, "hydrogen_bonds_accepted": 1}, {"atoms": "Si2–N1", "group": "NH₃", "length_ang": 1.976, "bond_order": 0.42, "charge": -0.76, "hydrogen_bonds_accepted": 0}, {"atoms": "Si2–F3", "group": "F", "length_ang": 1.712, "bond_order": 0.48, "charge": -0.65, "hydrogen_bonds_accepted": 0}, {"atoms": "Si2–F4", "group": "F", "length_ang": 1.717, "bond_order": 0.49, "charge": -0.66, "hydrogen_bonds_accepted": 0}, {"atoms": "Si2–F7", "group": "F", "length_ang": 1.719, "bond_order": 0.5, "charge": -0.66, "hydrogen_bonds_accepted": 0}, {"atoms": "Si2–O10", "group": "OH", "length_ang": 1.752, "bond_order": 0.55, "charge": -0.89, "hydrogen_bonds_accepted": 2}, {"atoms": "Si2–O11", "group": "OH", "length_ang": 1.751, "bond_order": 0.58, "charge": -0.9, "hydrogen_bonds_accepted": 1}]}], "barrier": {"at_25_C_kJ_per_mol": {"ωB97M-V": 39.9, "PBE0-D3(BJ)": 39.5, "r²SCAN-D4": 35.6, "LC-ωPBE-D3(BJ)": 42.9, "ωB97M-V in C-PCM": 43.1}, "range_over_the_methods_kJ_per_mol": 7.5, "that_range_as_percent_of_ωB97M-V's_barrier": 19, "by_ωB97M-V_it_runs": "from the separate reactants to saddle 1", "its_parts_by_ωB97M-V_kJ_per_mol": {"energy_in_a_vacuum": -77.9, "the_continuum": 48.2, "zero_point_energy": 10.5, "thermal_enthalpy": -2.7, "minus_T_times_entropy": 61.8}, "the_same_rise_by_the_structures'_B3LYP-D4_kJ_per_mol": 41.2}, "rates": [{"celsius": 25, "barrier_by_ωB97M-V_kJ_per_mol": 39.9, "log10_of_the_rate_per_second_with_1_mol_per_L_of_etchant_with_its_parts_together": {"ωB97M-V": 5.8, "PBE0-D3(BJ)": 5.9, "r²SCAN-D4": 6.6, "LC-ωPBE-D3(BJ)": 5.3, "ωB97M-V in C-PCM": 5.2}}, {"celsius": 80, "barrier_by_ωB97M-V_kJ_per_mol": 51.2, "log10_of_the_rate_per_second_with_1_mol_per_L_of_etchant_with_its_parts_together": {"ωB97M-V": 5.3, "PBE0-D3(BJ)": 5.4, "r²SCAN-D4": 5.9, "LC-ωPBE-D3(BJ)": 4.8, "ωB97M-V in C-PCM": 4.8}}], "another_path": {"mechanism": "associative: the centre takes a new group, and the bond breaks afterwards", "points": ["the reactants' complex", "saddle 1", "intermediate 1", "saddle 2", "intermediate 2", {"point": "saddle 6", "what": "Between the two ends of its descents, Si2–O11 forms.", "unstable_mode_per_cm": "91i", "that_mode_mostly_changes": ["Si2–O11"], "free_energy_at_25_C_kJ_per_mol": {"ωB97M-V": 19.5, "PBE0-D3(BJ)": 26.4, "r²SCAN-D4": 18.3, "LC-ωPBE-D3(BJ)": 29.2, "ωB97M-V in C-PCM": 13.5}, "energy_without_thermal_terms_by_ωB97M-V_kJ_per_mol": -60.9, "centre": "Si2", "centre's_charge": 1.94, "centre's_neighbours": [{"atoms": "Si2–N5", "group": "NH(Si), which leaves", "length_ang": 1.728, "bond_order": 0.78, "charge": -1.18, "hydrogen_bonds_accepted": 0}, {"atoms": "Si2–N1", "group": "NH₃", "length_ang": 1.907, "bond_order": 0.5, "charge": -0.76, "hydrogen_bonds_accepted": 0, "angle_from_the_leaving_atom": 156}, {"atoms": "Si2–F3", "group": "F", "length_ang": 1.693, "bond_order": 0.51, "charge": -0.61, "hydrogen_bonds_accepted": 1, "angle_from_the_leaving_atom": 92}, {"atoms": "Si2–F4", "group": "F", "length_ang": 1.642, "bond_order": 0.57, "charge": -0.61, "hydrogen_bonds_accepted": 0, "angle_from_the_leaving_atom": 109}, {"atoms": "Si2–F7", "group": "F", "length_ang": 1.684, "bond_order": 0.51, "charge": -0.62, "hydrogen_bonds_accepted": 0, "angle_from_the_leaving_atom": 91}, {"atoms": "Si2–O11", "group": "OH₂", "length_ang": 2.68, "bond_order": 0.1, "charge": -0.79, "hydrogen_bonds_accepted": 0, "angle_from_the_leaving_atom": 84}], "other_imaginary_modes_counted_as_real_per_cm": ["10i"]}, {"point": "intermediate 5", "what": "an adduct", "molecules": "Si₂H₉N₂OF₃ + NH₃ + 2 H₂O", "free_energy_at_25_C_kJ_per_mol": {"ωB97M-V": -4.7, "PBE0-D3(BJ)": -2.0, "r²SCAN-D4": -15.1, "LC-ωPBE-D3(BJ)": -0.1, "ωB97M-V in C-PCM": -12.2}, "energy_without_thermal_terms_by_ωB97M-V_kJ_per_mol": -92.6, "centre": "Si2", "centre's_charge": 1.9, "centre's_neighbours": [{"atoms": "Si2–N5", "group": "NH(Si), which leaves", "length_ang": 1.811, "bond_order": 0.63, "charge": -1.15, "hydrogen_bonds_accepted": 1}, {"atoms": "Si2–N1", "group": "NH₃", "length_ang": 1.972, "bond_order": 0.43, "charge": -0.75, "hydrogen_bonds_accepted": 0, "angle_from_the_leaving_atom": 179}, {"atoms": "Si2–F3", "group": "F", "length_ang": 1.696, "bond_order": 0.5, "charge": -0.65, "hydrogen_bonds_accepted": 0, "angle_from_the_leaving_atom": 93}, {"atoms": "Si2–F4", "group": "F", "length_ang": 1.707, "bond_order": 0.51, "charge": -0.65, "hydrogen_bonds_accepted": 0, "angle_from_the_leaving_atom": 95}, {"atoms": "Si2–F7", "group": "F", "length_ang": 1.702, "bond_order": 0.49, "charge": -0.64, "hydrogen_bonds_accepted": 0, "angle_from_the_leaving_atom": 93}, {"atoms": "Si2–O11", "group": "OH₂", "length_ang": 1.845, "bond_order": 0.44, "charge": -0.75, "hydrogen_bonds_accepted": 0, "angle_from_the_leaving_atom": 95}]}, {"point": "saddle 7", "what": "Between the two ends of its descents, H27 moves from O11 to N8.", "unstable_mode_per_cm": "121, which isn't imaginary", "that_mode_mostly_changes": ["N8–H27"], "free_energy_at_25_C_kJ_per_mol": {"ωB97M-V": -4.9, "PBE0-D3(BJ)": -2.4, "r²SCAN-D4": -16.9, "LC-ωPBE-D3(BJ)": -0.6, "ωB97M-V in C-PCM": -13.5}, "energy_without_thermal_terms_by_ωB97M-V_kJ_per_mol": -91.2, "note": "By ωB97M-V, with the thermal terms, it lies under a neighbouring minimum, and so is no barrier from that side.", "centre": "Si2", "centre's_charge": 1.89, "centre's_neighbours": [{"atoms": "Si2–N5", "group": "NH(Si), which leaves", "length_ang": 1.812, "bond_order": 0.63, "charge": -1.15, "hydrogen_bonds_accepted": 1}, {"atoms": "Si2–N1", "group": "NH₃", "length_ang": 1.974, "bond_order": 0.43, "charge": -0.75, "hydrogen_bonds_accepted": 0, "angle_from_the_leaving_atom": 179}, {"atoms": "Si2–F3", "group": "F", "length_ang": 1.703, "bond_order": 0.49, "charge": -0.65, "hydrogen_bonds_accepted": 0, "angle_from_the_leaving_atom": 95}, {"atoms": "Si2–F4", "group": "F", "length_ang": 1.705, "bond_order": 0.5, "charge": -0.63, "hydrogen_bonds_accepted": 0, "angle_from_the_leaving_atom": 93}, {"atoms": "Si2–F7", "group": "F", "length_ang": 1.707, "bond_order": 0.49, "charge": -0.66, "hydrogen_bonds_accepted": 0, "angle_from_the_leaving_atom": 95}, {"atoms": "Si2–O11", "group": "OH₂", "length_ang": 1.829, "bond_order": 0.46, "charge": -0.76, "hydrogen_bonds_accepted": 0, "angle_from_the_leaving_atom": 93}], "other_changing_bonds": [{"atoms": "N8–H27", "length_ang": 1.456, "bond_order": 0.3}, {"atoms": "O11–H27", "length_ang": 1.095, "bond_order": 0.55}]}, "intermediate 3", "saddle 4", "intermediate 4", "saddle 5", "the products' complex"], "barrier_at_25_C_kJ_per_mol": {"ωB97M-V": 39.9, "PBE0-D3(BJ)": 39.5, "r²SCAN-D4": 35.6, "LC-ωPBE-D3(BJ)": 42.9, "ωB97M-V in C-PCM": 43.1}}, "ways_into_side_wells": [{"from": "intermediate 2", "to": "an adduct", "point": "saddle 8", "what": "Between the two ends of its descents, Si2–N8 forms.", "unstable_mode_per_cm": "134i", "that_mode_mostly_changes": ["Si2–N8"], "free_energy_at_25_C_kJ_per_mol": {"ωB97M-V": 29.2, "PBE0-D3(BJ)": 39.2, "r²SCAN-D4": 33.4, "LC-ωPBE-D3(BJ)": 41.9, "ωB97M-V in C-PCM": 22.7}, "energy_without_thermal_terms_by_ωB97M-V_kJ_per_mol": -49.7, "centre": "Si2", "centre's_charge": 1.93, "centre's_neighbours": [{"atoms": "Si2–N5", "group": "NH(Si), which leaves", "length_ang": 1.729, "bond_order": 0.78, "charge": -1.17, "hydrogen_bonds_accepted": 0}, {"atoms": "Si2–N1", "group": "NH₃", "length_ang": 1.881, "bond_order": 0.53, "charge": -0.77, "hydrogen_bonds_accepted": 0, "angle_from_the_leaving_atom": 153}, {"atoms": "Si2–F3", "group": "F", "length_ang": 1.684, "bond_order": 0.52, "charge": -0.64, "hydrogen_bonds_accepted": 0, "angle_from_the_leaving_atom": 92}, {"atoms": "Si2–F4", "group": "F", "length_ang": 1.658, "bond_order": 0.55, "charge": -0.59, "hydrogen_bonds_accepted": 1, "angle_from_the_leaving_atom": 109}, {"atoms": "Si2–F7", "group": "F", "length_ang": 1.693, "bond_order": 0.5, "charge": -0.63, "hydrogen_bonds_accepted": 0, "angle_from_the_leaving_atom": 90}, {"atoms": "Si2–N8", "group": "NH₃", "length_ang": 2.864, "bond_order": 0.09, "charge": -0.85, "hydrogen_bonds_accepted": 0, "angle_from_the_leaving_atom": 79}]}, {"from": "intermediate 3", "to": "an adduct", "point": "saddle 9", "what": "Between the two ends of its descents, Si2–F7 breaks.", "unstable_mode_per_cm": "142i", "that_mode_mostly_changes": ["Si2–F7"], "free_energy_at_25_C_kJ_per_mol": {"ωB97M-V": 22.9, "PBE0-D3(BJ)": 31.0, "r²SCAN-D4": 17.2, "LC-ωPBE-D3(BJ)": 29.3, "ωB97M-V in C-PCM": 20.3}, "energy_without_thermal_terms_by_ωB97M-V_kJ_per_mol": -66.4, "centre": "Si2", "centre's_charge": 1.89, "centre's_neighbours": [{"atoms": "Si2–N5", "group": "NH(Si), which leaves", "length_ang": 1.747, "bond_order": 0.69, "charge": -1.21, "hydrogen_bonds_accepted": 0}, {"atoms": "Si2–N1", "group": "NH₃", "length_ang": 1.926, "bond_order": 0.47, "charge": -0.76, "hydrogen_bonds_accepted": 0, "angle_from_the_leaving_atom": 98}, {"atoms": "Si2–F3", "group": "F", "length_ang": 1.692, "bond_order": 0.52, "charge": -0.64, "hydrogen_bonds_accepted": 0, "angle_from_the_leaving_atom": 98}, {"atoms": "Si2–F4", "group": "F", "length_ang": 1.693, "bond_order": 0.5, "charge": -0.63, "hydrogen_bonds_accepted": 0, "angle_from_the_leaving_atom": 96}, {"atoms": "Si2–F7", "group": "F", "length_ang": 2.403, "bond_order": 0.16, "charge": -0.68, "hydrogen_bonds_accepted": 2, "angle_from_the_leaving_atom": 171}, {"atoms": "Si2–O11", "group": "OH", "length_ang": 1.697, "bond_order": 0.68, "charge": -0.92, "hydrogen_bonds_accepted": 0, "angle_from_the_leaving_atom": 108}]}], "net_reaction": {"about": "That bond's reaction with the neutral reagent, between separate molecules in the continuum with no explicit water, each at 1 mol/L but for water, which is pure. Against eight measured equilibria, ωB97M-V's net reactions are 28 kJ/mol (109%) too favourable for the four in which HF replaces a borate's OH, and 6 (47%) off on average for the rest. Against the NBS tables (Wagman et al., J. Phys. Chem. Ref. Data 11, Suppl. 2, 1982), ωB97M-V in SMD hydrates a lone HF 14 kJ/mol (43%) too weakly, and a water 4 kJ/mol (16%) too strongly, which by itself makes the side with HF too high.", "smiles": "F + N[Si](F)(F)N[SiH3] >> N[SiH3] + N[Si](F)(F)F", "free_energy_at_25_C_kJ_per_mol": {"ωB97M-V": -58.0, "PBE0-D3(BJ)": -54.3, "r²SCAN-D4": -63.6, "LC-ωPBE-D3(BJ)": -52.3, "CCSD(T)": -59.2, "ωB97M-V in C-PCM": -59.7}, "energy_without_thermal_terms_by_ωB97M-V_kJ_per_mol": -50.5}, "other_saddles_or_held_points": {"about": "These are the structures' own B3LYP-D4 energies, with no thermal terms, above the reactants' complex. None is on the paths above.", "list": [{"between": ["intermediate 4", "an adduct"], "is_a_saddle": true, "energy_kJ_per_mol": -5.3, "changing_bonds_ang": ["N–H 1.08", "O–H 1.16", "O–H 1.27"]}, {"between": ["an adduct", "an adduct"], "is_a_saddle": true, "energy_kJ_per_mol": -1.9, "changing_bonds_ang": ["N–H 1.45", "F–H 1.19", "O–H 1.11", "O–H 1.16"]}, {"between": ["the products' complex", "an adduct"], "is_a_saddle": true, "energy_kJ_per_mol": 2.0, "changing_bonds_ang": ["Si–N 2.57"]}, {"between": ["an adduct", "an adduct"], "is_a_saddle": true, "energy_kJ_per_mol": 25.1, "changing_bonds_ang": ["F–H 1.26", "O–H 1.13", "O–H 1.11", "O–H 1.30"]}, {"between": ["the reactants' complex", "an adduct"], "is_a_saddle": true, "energy_kJ_per_mol": 29.0, "changing_bonds_ang": ["Si–O 2.44"]}]}, "starts_in_the_search": 9795, "doubts": ["Some of these results are doubtful; see the notes after them."], "series": ["Si–NHSiH₃, with NH₂ or F on the centre, in which what changes is the number of F groups on the centre", "Si(NH₂)F₂–NHSiH₃ with each etchant"], "structures_ang": {"the separate cluster": ["N 0.248 1.161 1.427", "Si 1.192 0.328 0.321", "F 2.471 -0.463 0.915", "F 1.914 1.456 -0.581", "N 0.290 -0.795 -0.556", "Si -1.391 -0.720 -1.014", "H 0.493 2.091 1.761", "H -0.384 0.680 2.063", "H 0.787 -1.632 -0.867", "H -2.291 -1.127 0.095", "H -1.588 -1.644 -2.155", "H -1.741 0.665 -1.408"], "the reactants' complex": ["N -1.169 2.524 0.566", "Si -0.007 1.650 1.433", "F 1.416 2.209 0.903", "F 0.087 1.999 3.007", "N -0.195 -0.011 1.291", "Si 0.190 -1.307 2.386", "F -0.970 -1.109 -1.227", "N 1.625 -1.398 -1.548", "O 1.937 1.392 -2.008", "O -0.815 1.367 -2.142", "O -2.301 -2.984 0.027", "H 0.570 -1.399 -1.431", "H -2.155 2.323 0.734", "H -0.543 -0.337 0.371", "H 0.904 -2.378 1.650", "H -1.026 -1.897 3.001", "H 1.057 -0.773 3.463", "H 1.917 -0.408 -1.713", "H 0.952 1.459 -2.109", "H 1.902 -1.982 -2.343", "H 2.074 -1.756 -0.699", "H 2.116 1.806 -1.149", "H -0.941 0.421 -1.872", "H -1.032 3.525 0.422", "H -1.013 1.862 -1.318", "H -1.819 -2.258 -0.449", "H -2.764 -2.539 0.752"], "saddle 1": ["N -0.452 0.013 1.954", "Si -1.510 0.529 0.720", "F -1.631 2.131 0.595", "F -2.961 0.103 1.301", "N -1.400 -0.170 -0.815", "Si -2.095 -1.631 -1.446", "F 1.001 1.265 -0.139", "N 1.866 -1.148 -0.709", "O 0.405 2.592 -2.318", "O 0.364 -2.616 1.220", "O 1.795 2.934 1.714", "H 0.496 0.385 1.909", "H -0.805 0.064 2.910", "H -0.755 0.311 -1.444", "H -2.720 -2.369 -0.326", "H -3.126 -1.354 -2.479", "H -1.037 -2.464 -2.072", "H 1.395 -1.791 -0.034", "H 1.596 -1.400 -1.664", "H 2.883 -1.238 -0.619", "H 1.564 -0.150 -0.500", "H 0.636 2.116 -1.479", "H -0.478 2.955 -2.157", "H 0.871 -3.024 1.937", "H 0.022 -1.765 1.595", "H 2.559 3.410 1.357", "H 1.520 2.314 0.989"], "intermediate 1": ["N 0.754 -0.633 -1.545", "Si 1.191 -0.120 0.062", "F 0.162 0.998 0.716", "F 0.150 -1.370 0.732", "N 2.486 -0.691 1.046", "Si 2.480 -2.021 2.146", "F 2.152 1.166 -0.578", "N -2.281 -0.433 1.677", "O -3.254 1.105 -0.433", "O 0.723 3.012 -2.142", "O -1.316 1.032 -2.346", "H 0.424 -1.591 -1.647", "H 1.419 -0.418 -2.288", "H 3.368 -0.189 0.959", "H 3.845 -2.109 2.729", "H 2.180 -3.324 1.497", "H 1.519 -1.855 3.269", "H -2.122 0.146 2.509", "H -1.379 -0.849 1.374", "H -2.665 0.166 0.900", "H -2.950 -1.174 1.911", "H -2.566 1.097 -1.148", "H -3.353 2.038 -0.189", "H 1.305 2.450 -1.595", "H -0.053 2.435 -2.304", "H -1.611 0.764 -3.230", "H -0.610 0.368 -2.081"], "saddle 2": ["N -1.172 -1.002 0.603", "Si -0.387 0.510 1.192", "F 0.491 -0.413 2.330", "F -1.215 1.375 -0.042", "N -1.003 1.529 2.424", "Si -0.702 1.432 4.127", "F 1.036 0.857 0.418", "N 0.076 -2.191 -1.362", "O 1.157 0.161 -3.724", "O 2.609 -0.453 -1.459", "O -1.416 0.661 -2.749", "H -1.248 -1.718 1.330", "H -2.110 -0.844 0.226", "H -1.622 2.279 2.122", "H -1.478 2.528 4.764", "H -1.147 0.146 4.721", "H 0.730 1.618 4.477", "H 0.109 -3.204 -1.220", "H -0.554 -1.559 -0.333", "H 1.038 -1.852 -1.470", "H -0.415 -2.014 -2.242", "H 1.741 -0.014 -2.947", "H 1.532 0.949 -4.146", "H 2.206 0.054 -0.730", "H 3.557 -0.256 -1.424", "H -0.500 0.503 -3.073", "H -1.312 0.918 -1.814"], "intermediate 2": ["N 1.891 -0.874 -1.099", "Si 0.913 -1.704 0.355", "F -0.309 -1.952 -0.724", "F 2.044 -2.887 0.321", "N 1.032 -0.298 1.316", "Si 0.413 -0.080 2.925", "F 0.052 -2.529 1.546", "N -2.516 0.274 0.262", "O 0.592 1.588 -1.925", "O -1.020 -0.356 -3.105", "O -0.988 2.514 0.045", "H 1.473 0.022 -1.416", "H 1.935 -1.486 -1.920", "H 1.493 0.522 0.924", "H 1.034 -1.008 3.904", "H -1.058 -0.247 3.006", "H 0.749 1.312 3.319", "H -2.666 -0.031 1.226", "H -2.066 -0.504 -0.226", "H 2.862 -0.673 -0.839", "H -0.912 -1.039 -2.424", "H 0.998 2.318 -2.415", "H 0.057 2.004 -1.194", "H -3.441 0.391 -0.158", "H -0.474 0.388 -2.766", "H -0.527 2.647 0.887", "H -1.561 1.688 0.176"], "saddle 3": ["N 1.879 -0.338 0.128", "Si 0.555 -1.483 0.860", "F 0.174 -1.870 -0.743", "F 1.509 -2.807 1.086", "N -1.072 -1.810 1.345", "Si -2.368 -2.387 0.363", "F 0.935 -0.781 2.345", "N 0.822 3.169 0.994", "O -1.238 0.845 -2.252", "O 1.446 0.394 -2.661", "O -0.594 0.932 0.367", "H 1.991 0.520 0.673", "H 1.709 -0.065 -0.860", "H -1.303 -1.598 2.313", "H -2.086 -3.708 -0.259", "H -2.743 -1.458 -0.736", "H -3.553 -2.542 1.248", "H 1.487 3.388 0.248", "H 1.371 3.064 1.852", "H 2.788 -0.814 0.148", "H 1.846 1.238 -2.916", "H -1.758 0.039 -2.394", "H -1.088 0.879 -1.271", "H 0.241 4.002 1.121", "H 0.474 0.573 -2.621", "H -0.098 1.776 0.624", "H -1.324 0.843 0.997"], "intermediate 3": ["N 2.491 0.706 1.589", "Si 0.698 -0.007 1.116", "F 1.121 0.418 -0.512", "F 1.532 -1.499 0.909", "N -0.876 -0.798 0.649", "Si -1.053 -2.507 0.480", "F 0.518 -0.305 2.800", "N -1.512 0.412 -1.835", "O -0.805 2.984 -0.841", "O 0.996 -1.004 -2.806", "O 0.023 1.602 1.288", "H 2.912 0.187 2.364", "H 2.445 1.688 1.875", "H -1.666 -0.379 1.142", "H -0.618 -3.333 1.642", "H -0.328 -3.003 -0.719", "H -2.501 -2.802 0.275", "H -1.322 -0.096 -0.915", "H -0.850 0.052 -2.537", "H 3.143 0.654 0.803", "H 1.149 -0.576 -1.938", "H -1.341 1.426 -1.663", "H -1.533 3.566 -0.577", "H -2.474 0.260 -2.150", "H 0.760 -1.918 -2.584", "H -0.392 1.749 2.148", "H -0.519 2.522 -0.003"], "saddle 4": ["N 2.490 0.679 1.576", "Si 0.713 0.026 1.052", "F 1.131 0.457 -0.560", "F 1.492 -1.486 0.821", "N -0.912 -0.730 0.517", "Si -1.072 -2.480 0.403", "F 0.445 -0.340 2.699", "N -1.595 0.363 -1.750", "O -0.839 3.117 -0.809", "O 1.320 -1.160 -2.755", "O 0.042 1.623 1.247", "H 2.859 0.169 2.383", "H 2.471 1.671 1.830", "H -1.652 -0.362 1.124", "H -0.639 -3.201 1.622", "H -0.323 -2.970 -0.776", "H -2.514 -2.776 0.190", "H -1.257 -0.207 -0.635", "H -1.000 0.030 -2.513", "H 3.174 0.578 0.821", "H 1.259 -0.618 -1.941", "H -1.446 1.376 -1.637", "H -1.564 3.669 -0.481", "H -2.571 0.197 -2.004", "H 0.880 -1.990 -2.521", "H -0.362 1.767 2.113", "H -0.530 2.598 -0.018"], "intermediate 4": ["N 2.403 0.805 1.501", "Si 1.392 -0.049 0.080", "F 1.771 1.240 -0.954", "F 2.843 -0.824 -0.399", "N 0.505 -0.963 -1.395", "Si -0.570 -2.351 -1.010", "F 1.084 -1.380 1.108", "N -1.694 -0.238 2.568", "O -1.468 2.471 -0.809", "O -1.103 0.899 -3.006", "O -0.046 0.741 0.566", "H 3.414 0.673 1.405", "H -0.041 -0.264 -1.940", "H 1.238 -1.276 -2.042", "H -1.539 -1.936 0.020", "H 0.261 -3.492 -0.584", "H -1.288 -2.697 -2.260", "H 2.231 1.814 1.526", "H -1.377 -1.140 2.933", "H 2.141 0.439 2.421", "H -1.955 0.498 -3.233", "H -0.896 1.854 -0.259", "H -0.987 3.311 -0.839", "H -1.784 0.387 3.372", "H -1.304 1.535 -2.273", "H -2.640 -0.387 2.208", "H -0.592 0.330 1.294"], "saddle 5": ["N 1.243 1.943 0.142", "Si 1.247 0.391 1.292", "F 1.969 1.254 2.487", "F 2.513 -0.121 0.365", "N 0.128 -1.288 -0.890", "Si 1.330 -1.853 -1.993", "F 1.278 -1.065 2.119", "N -1.909 -1.428 2.406", "O -2.162 1.367 -0.503", "O -0.243 1.684 -2.437", "O -0.395 0.555 1.401", "H 0.842 1.762 -0.796", "H -0.591 -0.653 -1.233", "H -0.297 -1.966 -0.260", "H 2.278 -2.712 -1.243", "H 2.037 -0.691 -2.581", "H 0.807 -2.664 -3.133", "H 0.688 2.704 0.543", "H -1.755 -1.600 3.403", "H 2.187 2.309 -0.008", "H -0.333 2.559 -2.842", "H -2.761 0.617 -0.636", "H -1.534 1.071 0.206", "H -2.910 -1.250 2.290", "H -1.026 1.596 -1.839", "H -1.710 -2.308 1.925", "H -0.921 -0.213 1.815"], "the products' complex": ["N 0.937 -1.453 -2.122", "Si -0.526 -0.189 -1.711", "F 0.616 0.664 -0.762", "F -1.504 -1.177 -2.720", "N -0.002 0.300 2.145", "Si 1.711 0.584 2.099", "F -0.014 0.691 -3.096", "N -1.329 2.454 0.816", "O 0.673 -3.054 0.818", "O -0.926 -1.146 -0.300", "O -1.813 0.957 -1.402", "H -2.180 2.836 1.240", "H -0.380 -0.264 1.371", "H -0.368 -0.050 3.031", "H 2.174 0.709 3.506", "H 2.478 -0.509 1.445", "H 2.031 1.853 1.400", "H 0.622 -2.426 -2.091", "H -1.558 1.934 -0.081", "H 1.712 -1.369 -1.460", "H -1.775 -1.597 -0.397", "H -1.981 1.523 -2.168", "H 1.518 -2.619 1.002", "H 1.322 -1.291 -3.056", "H 0.115 -2.344 0.411", "H -0.681 3.222 0.616", "H -0.870 1.763 1.469"], "saddle 6": ["N 3.201 -0.597 -0.380", "Si 1.719 -0.668 0.819", "F 1.783 1.023 0.755", "F 2.643 -0.833 2.167", "N 0.053 -0.659 1.278", "Si -1.045 -1.988 1.271", "F 1.645 -2.302 0.421", "N -3.118 1.193 0.441", "O 0.588 3.013 -0.839", "O -1.382 1.220 -1.632", "O 0.759 -0.471 -1.676", "H 3.739 -1.470 -0.387", "H 3.848 0.166 -0.157", "H -0.355 0.254 1.468", "H -0.588 -3.115 2.124", "H -1.303 -2.542 -0.086", "H -2.341 -1.500 1.811", "H -3.823 1.929 0.361", "H -2.619 1.358 1.319", "H 2.860 -0.440 -1.335", "H -2.060 1.191 -0.874", "H -0.147 2.459 -1.187", "H 1.078 2.393 -0.269", "H -3.624 0.312 0.555", "H -1.890 1.337 -2.448", "H -0.049 0.098 -1.660", "H 0.427 -1.363 -1.858"], "intermediate 5": ["N 2.515 0.621 1.643", "Si 1.440 -0.052 0.133", "F 1.783 1.410 -0.657", "F 2.909 -0.748 -0.387", "N 0.470 -0.695 -1.255", "Si -0.001 -2.354 -1.380", "F 1.065 -1.390 1.115", "N -2.051 -0.540 1.623", "O -1.211 2.854 -0.300", "O -1.932 0.672 -1.713", "O 0.022 0.804 0.949", "H 3.265 1.240 1.322", "H 0.852 -0.353 -2.140", "H -1.079 0.175 -1.531", "H -1.088 -2.675 -0.422", "H 1.086 -3.351 -1.164", "H -0.529 -2.581 -2.754", "H 1.959 1.149 2.320", "H -2.895 0.037 1.601", "H 2.962 -0.146 2.154", "H -2.002 0.705 -2.678", "H -0.316 1.623 0.499", "H -0.653 3.451 -0.820", "H -2.205 -1.327 0.988", "H -1.547 2.179 -0.945", "H -1.975 -0.927 2.567", "H -0.844 0.218 1.231"], "saddle 7": ["N 2.054 0.189 2.027", "Si 0.988 -0.373 0.463", "F 1.697 0.957 -0.329", "F 2.315 -1.366 0.063", "N 0.033 -0.917 -0.978", "Si 0.558 -2.190 -2.021", "F 0.337 -1.548 1.516", "N -2.558 -0.244 1.806", "O -1.031 2.798 -0.532", "O -0.440 1.243 -2.679", "O -0.333 0.748 1.050", "H 2.915 0.667 1.750", "H 0.386 1.499 -3.116", "H -0.963 -0.997 -0.766", "H 0.855 -3.493 -1.360", "H 1.770 -1.787 -2.778", "H -0.526 -2.455 -3.009", "H 1.538 0.832 2.634", "H -2.835 -1.031 1.213", "H 2.326 -0.611 2.605", "H -0.194 0.469 -2.088", "H -0.535 1.542 0.480", "H -0.435 3.561 -0.477", "H -2.504 -0.597 2.765", "H -0.810 2.353 -1.391", "H -3.320 0.438 1.778", "H -1.284 0.313 1.375"], "saddle 8": ["N 0.108 1.076 0.310", "Si -0.386 -0.537 -0.521", "F -0.456 0.349 -1.952", "F 1.144 -1.125 -0.770", "N -1.540 -1.687 -1.100", "Si -2.318 -2.944 -0.213", "F -0.533 -1.159 1.047", "N -2.833 0.815 0.104", "O 2.221 2.507 -1.234", "O 3.431 0.281 -0.058", "O 2.179 0.647 2.415", "H 0.655 0.931 1.176", "H 4.304 -0.099 -0.243", "H 2.768 0.536 1.636", "H -1.363 -3.906 0.397", "H -3.176 -3.693 -1.170", "H -3.194 -2.445 0.882", "H -0.755 1.573 0.553", "H -3.263 0.105 0.699", "H 0.674 1.686 -0.303", "H 2.781 -0.369 -0.389", "H 2.518 3.328 -0.815", "H -1.836 -1.575 -2.067", "H -3.250 0.704 -0.822", "H 2.797 1.807 -0.854", "H -3.150 1.721 0.459", "H 2.472 1.471 2.833"], "saddle 9": ["N -1.379 -1.572 -1.392", "Si 0.001 -0.259 -1.104", "F 1.090 -1.531 -1.346", "F -1.247 0.743 -0.552", "N 0.056 0.410 -2.716", "Si -0.853 1.726 -3.337", "F -0.386 -1.385 0.984", "N -0.801 0.789 2.383", "O 1.944 -1.631 2.096", "O 1.831 0.712 3.515", "O 1.101 0.596 -0.135", "H -2.260 -1.148 -1.695", "H -1.110 -2.264 -2.097", "H -0.718 -0.117 1.833", "H -0.448 1.945 -4.752", "H -0.637 3.006 -2.604", "H -2.321 1.478 -3.315", "H -1.560 0.741 3.068", "H 1.047 -1.598 1.656", "H -1.549 -2.065 -0.510", "H -0.984 1.550 1.723", "H 1.935 -2.427 2.646", "H 2.466 1.331 3.124", "H 0.108 0.949 2.866", "H 1.944 0.136 -0.029", "H 1.969 -0.141 3.029", "H 0.762 0.023 -3.339"]}, "notes_on_the_results": {"doubts": ["For saddle 1: the surface is so flat that the vibrations don't confirm it as a saddle.", "For saddle 7: the surface is so flat that the vibrations don't confirm it as a saddle."]}, "run_times": ["search by a learned potential (OrbMol-v2) plus a model of solvation (27 atoms): 771 s on 32 vCPUs (AMD EPYC).", "convergence of saddles, with the descents to their ends, by B3LYP-D4 in C-PCM water, in PySCF, 14 runs (27 atoms): 254 to 1,650 s each on 8 vCPUs (AMD EPYC, Intel Xeon).", "relaxation of the lowest candidates by B3LYP-D4 in C-PCM water, in PySCF, 7 runs (27 atoms): 354 to 431 s each on 8 vCPUs (AMD EPYC, Intel Xeon).", "vibrations by B3LYP-D4 in C-PCM water, in PySCF, 16 runs (27 atoms): 777 to 1,448 s each on 16 vCPUs (AMD EPYC, Intel Xeon).", "def2-TZVPD single points in PySCF, in four functionals in SMD water, and in ωB97M-V also in C-PCM and a vacuum, 26 runs (2 to 27 atoms): 11 to 1,194 s each on 4 vCPUs (AMD EPYC, Intel Xeon).", "search by a learned potential (OrbMol-v2) plus a model of solvation, 3 runs (12 to 15 atoms): 94 to 397 s each on 16 vCPUs (AMD EPYC).", "relaxation of the lowest candidates by B3LYP-D4 in C-PCM water, in PySCF, 9 runs (2 to 15 atoms): 12 to 224 s each on 4 vCPUs (AMD EPYC, Intel Xeon).", "vibrations by B3LYP-D4 in C-PCM water, in PySCF, 5 runs (2 to 15 atoms): 7 to 250 s each on 4 vCPUs (AMD EPYC).", "search by a learned potential (OrbMol-v2) plus a model of solvation, 3 runs (2 to 7 atoms): 11 to 131 s each on 4 vCPUs (AMD EPYC)."]}